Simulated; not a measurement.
{"formula": "AgSeF5", "space_group": "Cc", "property": "band gap under pressure", "method": {"name": "r²SCAN, from cells of slightly less and more volume with the shape and atoms relaxed, at 0 K", "program": "dft", "known_error": "In our tests of r²SCAN on nine mostly stiff crystals without moments, the gap's dE/d ln V was on average 1.0 eV from the measured one and its dE/dP 7 meV per GPa, though a soft crystal's error per GPa can be many times that."}, "notes": ["The remaining notes are on the crystal's structure and ground state.", "r²SCAN puts Cu's and Ag's filled d levels too high, so such a compound's gap is typically 1 to 2 eV too narrow, and can close."], "caution": "The crystal's structure or ground state is in some doubt; see the notes after the results.", "values": {"gap_slope_with_pressure_meV_per_GPa": 180, "gap_slope_with_log_volume_eV": -2.69, "least_direct_gap_slope_with_log_volume_eV": -2.69, "hydrostatic_bulk_modulus_GPa": 15.0}, "structure": {"cell": {"a": 7.794, "b": 6.174, "c": 8.667, "beta": 104.75}, "sites": [["Ag", "4a", 0, 0.0406, 0], ["Se", "4a", 0.0019, 0.4643, 0.7516], ["F", "4a", 0.1029, 0.4163, 0.5998], ["F", "4a", 0.0905, 0.2582, 0.2556], ["F", "4a", 0.2174, 0.3666, 0.8802], ["F", "4a", 0.3134, -0.05, 0.082], ["F", "4a", 0.4385, 0.3338, 0.222]], "relaxed_in": "r²SCAN", "starting_structure": "a calculated one from the Alexandria database"}, "ground_state": {"method": "r²SCAN", "program": "dft", "energy_above_hull_meV_per_atom": 9, "band_gap_eV": 4.03, "magnetic_order": "none"}, "notes_on_the_results": {"notes": ["With 2% less and more volume (steps of 0.02 in ln V), and the shape and atoms relaxed, the pressure changes by +0.33 and −0.27 GPa, which is a bulk modulus of 15.0 GPa. Each 1% of volume changes a by 0.40%, b by 0.56% and c by 0.14%, and the angles too.", "The r²SCAN gap changes by +54 meV when squeezed and by −54 meV when stretched, so dE/d ln V is −2.69 eV and dE/dP is 180.0 meV per GPa.", "The gap stays direct, so the least direct gap has nearly the same slope.", "The remaining notes are on the crystal's structure and ground state.", "The crystal's relaxation moved far from the starting structure.", "The crystal lies 9 meV per atom above another structure of this formula, one built by analogy with a form of TlTeF₅, in space group Pnma."]}, "run_times": {"this_property": ["r²SCAN relaxation in a fixed cell, 9 runs (14 atoms, 200 k-points): from 14 s (1 step) to 59 s (7 steps) on 16 vCPUs (AMD EPYC), summing to 4.8 min.", "r²SCAN single point with band energies, 3 runs (14 atoms, 48 k-points, bands at 53 k-points): 20 to 25 s each on 4 vCPUs (AMD EPYC), summing to 65 s.", "Together these used 82 vCPU-minutes."]}}